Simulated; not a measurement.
{"formula": "Ru2Rh3", "space_group": "C2/m", "property": "relaxed structure and formation energy", "method": {"name": "r²SCAN", "program": "dft", "known_error": "On alloys and other crystals with few anions or none in our tests, it missed measured formation enthalpies by 0.05 eV per atom and volumes by 1.5% on average. Its competing phases and elements may have used any of our builds. Put on one zero, their energies agreed within 0.13 meV per atom in nine of ten, but about one magnetic run in fifty ended in another state."}, "notes": ["A learned potential took the relaxation's first steps, and DFT finished it. No distortion of lower symmetry was looked for, except any that an order of spins or orbitals brings, so the crystal may be unstable against one.", "The hull is built from a list of measured and predicted phases of these elements, in the same method. Most of those were relaxed by a learned potential and then loosely by DFT, which in a few left the potential's cell as it was.", "In our tests the cohesive energies of 22 transition metals missed by 0.4 eV per atom on average, and a compound carries its elements' errors in proportion.", "The states at the Fermi level are averaged over about 0.1 eV.", "A label such as Rh1 counts that element's sites, in the structure's order.", "The formation energy is relative to hcp Ru and fcc Rh."], "values": {"formation_energy_eV_per_atom": 0.038, "energy_above_hull_meV_per_atom": 44, "cohesive_energy_eV_per_atom": 5.75, "band_gap_eV": 0.0, "states_at_fermi_level_per_eV_per_atom": 1.08, "unenhanced_sommerfeld_coefficient_mJ_per_K2_per_mol_of_atoms": 2.53, "density_g_per_cm3": 12.45, "volume_Å3_per_atom": 13.63, "magnetic_order": "none", "dimensions_of_bonding": 3, "is_polar": false, "nearest_neighbours_Å": {"Ru–Rh": 2.65}, "neighbours": {"Ru": "9 Rh at 2.65 to 2.71 Å and 3 Ru (2 at 2.66 and 1 at 2.68 Å) [cuboctahedron]", "Rh1": "6 Ru (2 at 2.66 and 4 at 2.70 Å) and 6 Rh (4 at 2.66 and 2 at 2.71 Å) [cuboctahedron]", "Rh2": "6 Ru at 2.65 to 2.71 Å and 6 Rh at 2.66 to 2.72 Å [cuboctahedron]"}, "lowest_mixture_of_other_formulas": [{"formula": "RuRh", "space_group": "P-3m1", "share_of_atoms": 0.743, "formation_energy_eV_per_atom": -0.008, "structure_is_from": "Alexandria"}, {"formula": "RuRh8", "space_group": "I4/mmm", "share_of_atoms": 0.257, "formation_energy_eV_per_atom": -0.002, "structure_is_from": "Alexandria"}], "energy_above_that_mixture_meV_per_atom": 44}, "structure": {"cell": {"a": 8.474, "b": 3.788, "c": 5.986, "beta": 134.83}, "sites": [["Ru", "4i", 0.1976, 0, 0.5939], ["Rh", "2a", 0, 0, 0], ["Rh", "4i", 0.4047, 0, 0.203]], "relaxed_in": "r²SCAN", "before_relaxation": {"source": "a calculated one from the Alexandria database", "space_group": "C2/m", "cell": {"a": 8.568, "b": 3.826, "c": 6.052, "beta": 134.86}, "sites": [["Ru", "4i", 0.1974, 0, 0.5938], ["Rh", "2a", 0, 0, 0], ["Rh", "4i", 0.4048, 0, 0.2036]]}}, "notes_on_the_results": {"notes": ["Another structure of this formula, one from our own calculations in space group P-3m1, lies 38 meV per atom below the crystal. That structure has a formation energy of 0.000 eV per atom and 13.6 Å³ per atom, and is listed with 5 atoms in its primitive cell. On its own mesh of k-points, that structure's gap is zero in r²SCAN.", "No lower state came from starting with parallel or opposed spins."]}, "run_times": {"relaxation_and_ground_state": ["The learned potential PET-MAD, first guess at the structure, which DFT may not use (5 atoms): 13 s on 4 vCPUs (AMD EPYC).", "r²SCAN single point, 14 runs (5 atoms): from 7 s (500 k-points, light settings) to 21 s (500 k-points, spin-polarised, light settings) on 4 vCPUs (AMD EPYC), summing to 3.2 min.", "r²SCAN single point, 4 runs (10 atoms, spin-polarised, light settings): from 10 s (250 k-points) to 14 s (288 k-points) on 16 vCPUs (AMD EPYC), summing to 51 s.", "r²SCAN relaxation (5 atoms, 600 k-points, 8 steps): 11 s on 16 vCPUs (AMD EPYC).", "r²SCAN single point with band energies (5 atoms, 768 k-points, bands at 814 k-points): 16 s on 16 vCPUs (AMD EPYC).", "Together these used 35 vCPU-minutes."]}}